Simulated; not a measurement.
{"formula": "CoRh2O4", "space_group": "Fd-3m", "property": "quasiparticle band gap", "method": {"name": "G₀W₀ from r²SCAN, without phonons or spin–orbit coupling, but for the values that name the coupling", "program": "VASP 6.6.1", "known_error": "In our tests on 16 magnetic insulators of 3d metals, G₀W₀ from r²SCAN missed the measured gap, mostly an optical one, by 0.35 eV on average and by 1.1 at worst, and was usually too narrow."}, "notes": ["The d orbitals of Co are filled as in the ground state, but neither r²SCAN nor G₀W₀ has a U.", "VASP gives the quasiparticle levels, in the ground state's magnetic order, and our own scripts extrapolate them in k-points and basis and interpolate them between k-points.", "The remaining notes are on the crystal's structure and ground state.", "r²SCAN+U can choose the wrong magnetic order, or give one to a crystal that really has none."], "caution": "Some of these results are doubtful; see the notes after them.", "structure": {"origin_choice": 2, "cell": {"a": 8.528}, "sites": [["Co", "8a", 0.125, 0.125, 0.125], ["Rh", "16d", 0.5, 0.5, 0.5], ["O", "32e", 0.26, 0.26, 0.26]], "relaxed_in": "r²SCAN+U (U = 2.3 eV on Co)", "starting_structure": "a calculated one from the Materials Project"}, "values": {"band_gap_eV": 1.85, "gap_type": "indirect, but nearly direct", "valence_top_at": "W", "conduction_bottom_at": "X", "least_direct_gap_eV": 1.87, "least_direct_gap_at": "X", "numerical_error_eV": 0.08, "band_gap_with_spin_orbit_eV": 1.83, "band_gap_in_r²SCAN_eV": 1.05, "quasiparticle_weight_at_valence_top": 0.68, "quasiparticle_weight_at_conduction_bottom": 0.72}, "ground_state": {"method": "r²SCAN+U", "program": "our DFT code", "energy_above_hull_meV_per_atom": 0, "band_gap_eV": 1.28, "magnetic_order": "antiferromagnetic"}, "notes_on_the_results": {"notes": ["Other k-points, in another valley or along a flat band, lie so near an edge in energy that whether the gap is direct is too close to tell.", "By their charge within the atoms' spheres, the states at the top are 45% Rh d, 24% Co d and 22% O p, and those at the bottom 46% Rh d and 15% Co d. In these runs r²SCAN's own gap is 1.05 eV. The electrons' permittivity ε∞, in the RPA on r²SCAN's orbitals, is 9.0 on the finest mesh, and 9.6 on the one before. The quasiparticles' weights Z are 0.68 at the top and 0.72 at the bottom.", "Convergence: meshes of 4, 32 and 64 k-points, with the screening and the empty bands cut off at 100 eV, put the two edge states 1.71 eV apart. Extrapolating the mesh changes that by 0.00 eV, and extrapolating the basis by +0.14 eV. These steps are numerical, and only their sum is G₀W₀'s gap. The basis's effect was found on a coarse mesh, with cutoffs of up to 360 eV, and carried to these states by a fit on their orbitals. The gap's numerical error is about ±0.08 eV, mostly from the basis.", "With spin–orbit coupling and the spins along c, the gap is 1.83 eV. The shifts are those of like states in self-consistent r²SCAN+U, at the edges' k-points and others near them in energy. That run has a U of 4 eV, starts from the collinear filling of the d orbitals, and tries no other."]}, "run_times": {"this_property": ["Our DFT code, r²SCAN+U single point with band energies (14 atoms, 6×6×6 k-mesh, bands at 4 k-points, spin-polarised): 12 s on 4 vCPUs (AMD EPYC)."]}}